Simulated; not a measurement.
{"formula": "LiCrHfS4", "space_group": "Imma", "property": "altermagnetism and spin splitting", "method": {"name": "r²SCAN", "program": "dft", "known_error": "Its classing of a given order agreed with a second analysis for all 137 antiferromagnets in our tests, so it is as sure as the calculated order and structure."}, "notes": ["The values leave out spin–orbit coupling.", "The remaining notes are on the crystal's structure and ground state.", "r²SCAN can choose the wrong magnetic order, or give one to a crystal that really has none."], "caution": "The crystal's structure or ground state is in some doubt; see the notes after the results.", "values": {"is_altermagnet": false, "largest_spin_moment_within_a_sphere_μB": 2.78, "best_other_order_less_best_altermagnet_meV_per_magnetic_atom": -28}, "structure": {"cell": {"a": 7.257, "b": 7.384, "c": 10.22}, "sites": [["Li", "4e", 0, 0.25, 0.633], ["Cr", "4c", 0.25, 0.25, 0.25], ["Hf", "4a", 0, 0, 0], ["S", "8h", 0, 0.0285, 0.2472], ["S", "8i", 0.241, 0.25, 0.01]], "relaxed_in": "r²SCAN", "starting_structure": "a calculated one from the Alexandria database"}, "ground_state": {"method": "r²SCAN", "program": "dft", "energy_above_hull_meV_per_atom": 3, "magnetic_order": "antiferromagnetic"}, "notes_on_the_results": {"notes": ["In the calculated order, spins are parallel out to 3.63 Å, and opposed in all of the Cr–Cr pairs at 6.30 Å and in none at 7.26 Å. The real crystal's pattern can be another.", "It isn't an altermagnet, since a translation takes one spin's atoms to the other's, which makes the two spins' bands the same at every k-point. Of the orders that were searched, the best altermagnet lies 28 meV per Cr higher. That compares the best order of each sort on the structure and k-points of the search's rougher runs, and so leaves out what each gains by relaxing.", "The remaining notes are on the crystal's structure and ground state.", "Without a U, the gap in r²SCAN of a compound with moments on an open d shell can be several times too narrow."]}}